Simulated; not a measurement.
{"formula": "Zn2Cr2O7", "space_group": "Cm", "property": "orbital make-up of the electronic states", "method": {"name": "r²SCAN+U (U = 1 eV on Cr), with Löwdin's projections of the states", "program": "our DFT code", "known_error": "In our tests on eleven compounds of Cr to Ni, VASP's U, which acts on other orbitals than our DFT code's, gave the d states 1 to 9 points more of the valence edge, in one made the lowest empty state another band's, and moved the d states' centre up by up to 0.4 eV and the anion's p down by up to 0.6 in the five where those were compared, while another choice of orbitals often changes a share by 10 to 60% of itself."}, "notes": ["Our DFT code projects the states on free atoms' orbitals, made orthogonal by Löwdin's method, and our own script averages over energy, so counts and shares are approximate.", "A shell's centre is the mean energy of the middle 80% of its filled states, over all its element's atoms, and its marks are the means around their 10% and 90% points. Its count includes its share of the bonds, so a formally empty shell has one too.", "What a shell has below the lowest energy that is counted, as in the 2s bands of N, O and F, is left out, so its count can be short.", "In our tests against measurement (in arXiv:1505.05245 and arXiv:2007.11150), r²SCAN put the d states of Zn and Cd 1.6 to 3.2 eV too high.", "Energies are from the valence-band top, and states are counted down to −12 eV, or −17 for Zn 3d. A shell may have gaps between its marks, so its centre is a mean and needn't be a level. Weight in a distant band can pull a mark far out, and the centre too.", "The U lowers the filled states of the shell that it acts on and raises the empty ones, so these figures depend on its size.", "The shares of the highest filled and the lowest empty state are means over any states that are degenerate with them. Those within 0.3 eV can differ, since a flatter band nearby can outweigh that state.", "The rest of the states lies in shells that aren't named, such as most elements' outer s, or in no orbital, as between the atoms. Most metals' empty p shells aren't projected on, so their neighbours' counts and shares take in part of that weight.", "The remaining notes are on the crystal's structure and ground state.", "r²SCAN+U can choose the wrong magnetic order, or give one to a crystal that really has none.", "With a U, an order of the d orbitals can distort a crystal far more than it really does."], "caution": "The crystal's structure or ground state is in some doubt; see the notes after the results.", "structure": {"cell": {"a": 6.55, "b": 8.399, "c": 5.051, "beta": 107}, "sites": [["Zn", "4b", 0, 0.1865, 0], ["Cr", "2a", 0.2059, 0, 0.6313], ["Cr", "2a", 0.6806, 0, 0.4474], ["O", "2a", 0.0709, 0, 0.2679], ["O", "2a", 0.4851, 0, 0.5863], ["O", "2a", 0.9145, 0, 0.7118], ["O", "4b", 0.1732, 0.3427, 0.2614], ["O", "4b", 0.2488, 0.1778, 0.8264]], "relaxed_in": "r²SCAN+U (U = 1 eV on Cr)", "starting_structure": "a calculated one from the Alexandria database"}, "values": {"filled_shells": {"Zn 3d": {"electrons_per_atom": 9.9, "centre_eV": -5.45, "lower_mark_eV": -6.6, "upper_mark_eV": -3.3}, "Cr 3d": {"electrons_per_atom": 3.9, "centre_eV": -4.73, "lower_mark_eV": -7.0, "upper_mark_eV": -1.2}, "O 2p": {"electrons_per_atom": 4.9, "centre_eV": -4.07, "lower_mark_eV": -6.8, "upper_mark_eV": -1.7}}, "shares_within_0.3_eV_of_the_valence_band_top_percent": {"O 2p": 55, "Cr 3d": 38, "Zn 3d": 4, "the rest": 4}, "shares_within_0.3_eV_of_the_conduction_band_bottom_percent": {"Cr 3d": 54, "O 2p": 39, "the rest": 7}, "shares_of_the_highest_filled_state_percent": {"O 2p": 58, "Cr 3d": 35, "Zn 3d": 4, "the rest": 3}, "shares_of_the_lowest_empty_state_percent": {"Cr 3d": 53, "O 2p": 37, "the rest": 9}, "other_spins_edge_below_the_valence_band_top_eV": 1.16, "other_spins_edge_above_the_conduction_band_bottom_eV": 0.19, "top_and_bottom_have_opposite_spins": false}, "ground_state": {"method": "r²SCAN+U", "program": "our DFT code", "energy_above_hull_meV_per_atom": 78, "magnetic_order": "ferromagnetic"}, "notes_on_the_results": {"notes": ["The remaining notes are on the crystal's structure and ground state.", "The crystal's relaxation began in space group C2/m with 11 atoms in the primitive cell, and didn't keep that symmetry.", "The electrons with a U may settle in several states, and this is the lowest that a search found in this cell.", "In our tests on oxides of tetravalent or pentavalent Cr, so narrow a gap in r²SCAN with a U was typically a quarter of HSE06's. So it may be several times too narrow, though the only one that we could set against measurement was too wide."]}, "run_times": {"this_property": ["Our DFT code, r²SCAN+U single point with density of states (11 atoms, 6×6×6 k-mesh, 1,452-point k-mesh for the density of states, spin-polarised): 99 s on 16 vCPUs (Intel Xeon)."]}}